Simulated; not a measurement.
{"formula": "Rb3AcSb2Se6", "space_group": "C2/m", "property": "orbital make-up of the electronic states", "method": {"name": "r²SCAN+rVV10, with Löwdin's projections of the states", "program": "our DFT code", "known_error": "In our tests on 61 crystals, our DFT code and VASP agreed within 0.05 eV on a centre and 1 point on a share nine times in ten, but another choice of orbitals often changes a share by 10 to 60% of itself, and typically moves a centre by 0.1 eV, or by 0.3 for an early metal's d and 0.7 for a metal's p."}, "notes": ["Our DFT code projects the states on free atoms' orbitals, made orthogonal by Löwdin's method, and our own script averages over energy, so counts and shares are approximate.", "A shell's centre is the mean energy of the middle 80% of its filled states, over all its element's atoms, and its marks are the means around their 10% and 90% points. Its count includes its share of the bonds, so a formally empty shell has one too.", "Energies are from the valence-band top, and states are counted down to −12 eV, or −17 for Rb 4p, Ac 6d, Sb 5s, Sb 5p and Se 4p. A shell may have gaps between its marks, so its centre is a mean and needn't be a level. Weight in a distant band can pull a mark far out, and the centre too.", "The shares of the highest filled and the lowest empty state are means over any states that are degenerate with them. Those within 0.3 eV can differ, since a flatter band nearby can outweigh that state.", "The rest of the states lies in shells that aren't named, such as most elements' outer s, or in no orbital, as between the atoms. Most metals' empty p shells aren't projected on, so their neighbours' counts and shares take in part of that weight.", "The d shell of Ac is wide enough to take in part of the neighbours' states, so its weight in the filled states can be too high.", "The f shell of Ac is empty in the free atom, so its count is mixed in from other states, and its weight in the filled states depends much on the projection.", "These states are calculated without spin–orbit coupling, which would split Rb 4p, Sb 5p and Se 4p.", "The remaining notes are on the crystal's structure and ground state.", "The gap in r²SCAN+rVV10 is typically 20 to 30% too narrow, by our tests."], "structure": {"cell": {"a": 7.508, "b": 13.006, "c": 8.325, "beta": 107.57}, "sites": [["Rb", "2a", 0, 0, 0], ["Rb", "4g", 0, 0.3366, 0], ["Ac", "2d", 0, 0.5, 0.5], ["Sb", "4h", 0, 0.1671, 0.5], ["Se", "4i", 0.2162, 0, 0.7026], ["Se", "8j", 0.244, 0.3242, 0.7038]], "relaxed_in": "r²SCAN+rVV10", "starting_structure": "a calculated one from the Alexandria database"}, "values": {"filled_shells": {"Rb 4p": {"electrons_per_atom": 6.0, "centre_eV": -10.8, "lower_mark_eV": -11.1, "upper_mark_eV": -10.6}, "Ac 6d": {"electrons_per_atom": 1.8, "centre_eV": null, "lower_mark_eV": null, "upper_mark_eV": -0.5}, "Ac 5f": {"electrons_per_atom": 0.5, "centre_eV": -2.86, "lower_mark_eV": -11.2, "upper_mark_eV": -0.4}, "Sb 5s": {"electrons_per_atom": 2.0, "centre_eV": -7.65, "lower_mark_eV": -11.5, "upper_mark_eV": -0.2}, "Sb 5p": {"electrons_per_atom": 2.3, "centre_eV": null, "lower_mark_eV": null, "upper_mark_eV": -2.3}, "Se 4p": {"electrons_per_atom": 4.8, "centre_eV": -1.71, "lower_mark_eV": -3.9, "upper_mark_eV": -0.6}}, "shares_within_0.3_eV_of_the_valence_band_top_percent": {"Se 4p": 72, "Sb 5s": 17, "Ac 6d": 5, "Ac 5f": 2, "the rest": 3}, "shares_within_0.3_eV_of_the_conduction_band_bottom_percent": {"Sb 5p": 52, "Se 4p": 23, "Ac 6d": 2, "Ac 5f": 1, "the rest": 21}, "shares_of_the_highest_filled_state_percent": {"Se 4p": 76, "Sb 5s": 19, "Ac 5f": 1, "the rest": 4}, "shares_of_the_lowest_empty_state_percent": {"Sb 5p": 49, "Se 4p": 23, "Ac 5f": 1, "the rest": 27}}, "ground_state": {"method": "r²SCAN+rVV10", "program": "our DFT code", "energy_above_hull_meV_per_atom": 38, "magnetic_order": "none"}, "notes_on_the_results": {"notes": ["Part of Ac 6d lies far down, among the s bands, which pull its lower mark down to −12.2 eV, and can pull its centre too, which comes out at −3.59 eV, so neither is given as a value.", "Part of Sb 5p lies far down, among the s bands, which pull its lower mark down to −9.5 eV, and can pull its centre too, which comes out at −3.56 eV, so neither is given as a value.", "The highest energy at which Rb 4p holds most of the states is −10.46 eV, and the next band begins 1.35 eV above that."]}, "run_times": {"this_property": ["Our DFT code, r²SCAN+rVV10 single point with density of states (12 atoms, 4×4×4 k-mesh, 567-point k-mesh for the density of states): 1.8 min on 16 vCPUs (Intel Xeon)."]}}